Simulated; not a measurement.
{"material": "amorphous SiO₂/largely crystalline HfO₂ with an oxide layer of 75% Be and 25% Tb", "family": "dipole layers between amorphous silica and largely crystalline hafnia", "design": {"dopant": "Be", "codopant": "Tb", "share": 25}, "added_cations_1e14_per_cm2": {"Be": 5.44, "Tb": 1.81}, "method": "Learned potentials made this structure. NEP89 quenched the two films, and PET-MAD relaxed them, and then, with every mass set to 25 u, melted the middle of the stack at 5000 K, held it at 3200 K for 4.5 ps, cooled it to 1400 K in 9 ps and then to 100 K, and relaxed it. r²SCAN in our DFT code at 500 eV (PAW, Γ point, dipole correction) then relaxed it for up to 12 steps, towards 0.12 eV/Å. Atoms tagged 0 stayed where the potentials put them, and those tagged 2 moved as one body. The undoped stacks' and crystalline oxides' values were calculated beforehand in our DFT code, with the same PAW files. A threshold shift is the vacuum step of a blank, which is the same stack with a layer of HfO₂, less this stack's. The learned potential is poor for open 4f shells, so it melted Y in place of Tb, and only the DFT relaxation tells the two apart. There Tb is trivalent, with its 4f electrons held in the core, so their levels are left out of the gap.", "check_against_measurements": "This method missed its check: for six elements, differences between mean shifts were 0.32 V off, where 0.25 was allowed and predicting no change gives 0.44. That supports a large change's direction, and not its size. The other quantities are unchecked. No measured shift was compared for Be. No measured shift was compared for Tb.", "limits": "There is no silicon channel, gate metal or fixed charge, and the layer was put at the interface by hand. The potentials have no explicit long-range electrostatics. PET-MAD's energies favour large dipoles more than r²SCAN's do, so it probably exaggerates differences between layers. The slab's free faces can set its gap. The melt's height is fixed by an assumed volume for each oxide, which the added thickness mostly repeats.", "note": "This is one small glass. Its step scatters from glass to glass by 0.6 to 1.2 V, depending on the layer, so only the mean of many is a prediction. A state's shares are as our DFT code divides it among the atoms, and another division would give other shares.", "caution": "Some of these results are doubtful; see the notes after them.", "zero_of_the_shifts": "The blank only adds HfO₂ to HfO₂, which should shift nothing, yet its vacuum step lies 0.26 ± 0.05 V from that of the stack with no layer, for an unknown cause. So the zero of these shifts is unsure by about that much, and those from the blank were mostly more negative than the measured ones. This layer's mean shift is negative from the blank and positive from the stack with no layer, so the calculation doesn't show which way it moves a threshold.", "threshold_shift_of_all_cells_V": {"mean": -0.131, "standard_error": 0.073, "cells": 128, "mean_from_the_stack_with_no_layer": 0.133}, "r2SCAN": {"vacuum_step_hafnia_less_silica_eV": -0.486, "slab_gap_eV": 3.871, "highest_filled_state_shares": {"O": 0.94, "Si": 0.0, "Hf": 0.05, "Be": 0.0, "Tb": 0.0}, "lowest_empty_state_shares": {"O": 0.47, "Si": 0.0, "Hf": 0.52, "Be": 0.0, "Tb": 0.0}, "threshold_shift_V": 0.032, "largest_force_left_eV_per_angstrom": 0.102, "dopants": {"Be": {"effective_coordination_number": 2.97, "oxygen_bond_angstrom": 1.557, "share_of_its_oxygens_on_Si": 0.67, "share_of_its_oxygens_on_Hf": 0.4}, "Tb": {"effective_coordination_number": 5.94, "oxygen_bond_angstrom": 2.347, "share_of_its_oxygens_on_Si": 0.57, "share_of_its_oxygens_on_Hf": 0.79}}, "Si_O_Si_bridges": 39, "oxygens_on_one_Si": 18, "O_O_bonds": 0}, "structure_from_the_learned_potentials": {"cell_angstrom": [10.5, 10.5, 28.0], "elements": "O O Si Si Si O O O Si O O Si O O Si O Si O Si Si O O O O O Si O Si O O O O Si O Si Si O O Si O O O O Si O O O O O O Si O O Si O O O O O O Si O Si O Si Si O O O Si Si O O O O O O O Hf O O Hf O Hf O Hf Hf O Hf O Hf Hf O O Hf O O O Hf O O O O O O Hf O O Hf O O Hf O O Hf O Hf O Hf O Hf Hf Hf O Hf O Hf O O O Hf O O O O O O O O O Hf O O Hf Be Tb Tb Be Be O O Be O O O O O Be Be O O", "tags": "11100011100110011011101000011110000000100010011110101111001111101011100022111121112122111221121122212221122111211111211112212211121212112211111211111111111111111", "positions_angstrom": [[4.744, 10.164, 10.964], [9.685, 10.075, 10.952], [0.224, 4.449, 13.877], [5.177, 0.056, 6.81], [10.236, 8.836, 7.196], [8.065, 0.122, 8.509], [3.948, 1.788, 9.691], [6.542, 1.549, 10.49], [7.678, 2.114, 11.583], [1.141, 4.42, 7.589], [4.697, 5.555, 5.629], [0.161, 2.507, 11.491], [0.277, 1.301, 16.924], [2.021, 5.082, 5.225], [1.091, 3.98, 6.023], [9.768, 5.736, 14.206], [10.446, 9.143, 12.092], [6.965, 6.523, 6.773], [8.861, 9.676, 9.612], [4.931, 5.285, 9.358], [1.263, 6.339, 9.504], [5.476, 10.496, 8.373], [7.584, 8.75, 10.195], [4.266, 1.364, 6.411], [8.49, 2.088, 6.78], [3.159, 6.142, 5.755], [2.283, 10.496, 5.439], [5.244, 0.792, 9.827], [0.217, 3.971, 12.313], [0.425, 1.436, 12.607], [5.549, 6.827, 9.604], [9.384, 10.019, 6.4], [2.674, 8.983, 5.953], [4.204, 9.258, 6.53], [2.622, 1.268, 6.423], [8.585, 3.684, 6.436], [8.774, 4.814, 7.617], [2.877, 6.382, 7.342], [2.342, 1.341, 9.588], [6.706, 0.15, 6.204], [2.934, 7.616, 5.071], [1.292, 8.655, 6.784], [4.018, 7.663, 13.554], [8.154, 0.487, 6.931], [1.854, 2.555, 5.844], [3.029, 8.057, 10.95], [3.342, 4.956, 9.306], [6.192, 9.263, 13.105], [5.425, 4.498, 10.676], [9.471, 7.399, 7.003], [6.406, 4.922, 11.901], [7.084, 4.106, 5.846], [8.182, 6.592, 9.199], [1.037, 2.202, 15.782], [4.093, 5.058, 15.347], [7.183, 6.332, 11.563], [10.009, 3.853, 5.59], [5.543, 4.683, 7.993], [4.247, 1.412, 15.873], [0.428, 7.672, 11.491], [1.741, 6.968, 10.911], [5.007, 8.728, 15.673], [3.915, 9.021, 14.488], [2.164, 1.002, 7.983], [7.072, 7.202, 10.182], [2.068, 5.464, 8.406], [9.137, 2.351, 10.876], [1.281, 2.431, 10.248], [5.462, 5.305, 13.167], [8.352, 6.4, 7.635], [6.032, 5.204, 6.519], [10.206, 9.215, 8.776], [9.304, 3.325, 21.284], [1.798, 10.185, 20.666], [7.154, 1.095, 18.667], [10.089, 5.139, 19.274], [2.65, 5.991, 11.935], [2.25, 6.81, 17.017], [3.24, 8.586, 21.114], [0.056, 3.193, 14.933], [7.349, 6.976, 20.426], [8.766, 8.627, 16.755], [9.882, 8.669, 22.929], [5.771, 3.606, 19.951], [1.828, 1.59, 22.59], [3.009, 1.549, 20.928], [7.819, 9.891, 13.89], [4.926, 5.666, 20.034], [3.508, 4.577, 13.507], [4.058, 3.367, 21.08], [8.615, 1.406, 21.08], [0.679, 0.0, 18.841], [9.229, 10.04, 18.147], [6.739, 4.741, 21.825], [5.858, 0.068, 19.983], [2.244, 4.936, 18.898], [9.694, 7.019, 21.043], [7.141, 7.732, 22.855], [5.866, 6.605, 21.904], [0.617, 8.56, 18.717], [9.809, 10.16, 20.789], [1.433, 3.541, 20.791], [1.909, 8.637, 22.744], [6.718, 2.15, 20.908], [3.982, 10.406, 13.615], [0.555, 6.912, 22.504], [1.652, 6.801, 20.805], [9.877, 1.726, 19.355], [5.877, 7.308, 18.943], [4.909, 6.598, 17.294], [1.821, 5.016, 22.813], [3.592, 1.771, 17.602], [9.225, 8.834, 13.088], [7.745, 1.095, 12.836], [8.621, 1.311, 17.438], [3.216, 7.899, 19.188], [8.648, 5.229, 21.045], [8.027, 0.003, 15.889], [0.569, 3.329, 18.771], [4.652, 3.629, 18.041], [1.005, 6.7, 18.715], [2.952, 5.162, 21.105], [0.44, 3.374, 22.485], [2.593, 8.848, 15.408], [8.311, 8.528, 21.45], [9.824, 1.408, 22.772], [3.569, 8.661, 17.314], [10.33, 8.876, 15.744], [7.607, 7.238, 17.876], [7.308, 10.322, 21.448], [3.558, 5.097, 17.259], [9.845, 5.199, 22.825], [7.835, 7.723, 15.045], [5.325, 8.377, 20.667], [7.602, 5.328, 15.787], [2.66, 10.35, 17.798], [3.87, 6.752, 22.166], [4.236, 0.009, 21.352], [3.629, 2.717, 13.51], [4.595, 1.504, 19.356], [8.512, 5.246, 17.584], [1.982, 1.82, 19.122], [5.426, 9.244, 18.347], [0.616, 10.258, 22.378], [3.261, 9.573, 10.743], [0.98, 7.288, 15.181], [5.806, 6.658, 15.124], [8.511, 6.261, 14.91], [3.56, 1.426, 14.457], [10.055, 6.534, 17.056], [2.006, 3.15, 16.826], [1.232, 0.544, 13.471], [1.209, 9.581, 12.999], [2.161, 10.447, 10.335], [9.32, 3.373, 17.462], [1.671, 5.11, 14.264], [7.294, 3.61, 12.156], [3.556, 7.263, 12.191], [5.1, 10.095, 12.512], [1.869, 1.233, 14.779], [7.425, 4.611, 19.2]]}, "structure_after_r2SCAN": {"cell_angstrom": [10.5, 10.5, 28.0], "elements": "O O Si Si Si O O O Si O O Si O O Si O Si O Si Si O O O O O Si O Si O O O O Si O Si Si O O Si O O O O Si O O O O O O Si O O Si O O O O O O Si O Si O Si Si O O O Si Si O O O O O O O Hf O O Hf O Hf O Hf Hf O Hf O Hf Hf O O Hf O O O Hf O O O O O O Hf O O Hf O O Hf O O Hf O Hf O Hf O Hf Hf Hf O Hf O Hf O O O Hf O O O O O O O O O Hf O O Hf Be Tb Tb Be Be O O Be O O O O O Be Be O O", "tags": "11100011100110011011101000011110000000100010011110101111001111101011100022111121112122111221121122212221122111211111211112212211121212112211111211111111111111111", "positions_angstrom": [[4.624, 10.143, 10.91], [9.554, 10.083, 10.93], [-0.088, 4.525, 13.703], [5.177, 0.056, 6.81], [10.236, 8.836, 7.196], [8.065, 0.122, 8.509], [3.882, 1.801, 9.692], [6.445, 1.518, 10.513], [7.582, 2.063, 11.61], [1.141, 4.42, 7.589], [4.697, 5.555, 5.629], [0.029, 2.557, 11.358], [-0.322, 1.405, 16.737], [2.021, 5.082, 5.225], [1.091, 3.98, 6.023], [9.408, 5.774, 14.014], [10.23, 9.083, 12.016], [6.965, 6.523, 6.773], [8.805, 9.633, 9.574], [4.915, 5.253, 9.357], [1.184, 6.359, 9.412], [5.476, 10.496, 8.373], [7.537, 8.695, 10.151], [4.266, 1.364, 6.411], [8.49, 2.088, 6.78], [3.159, 6.142, 5.755], [2.283, 10.496, 5.439], [5.166, 0.784, 9.82], [0.027, 4.036, 12.138], [0.381, 1.475, 12.429], [5.509, 6.794, 9.616], [9.384, 10.019, 6.4], [2.674, 8.983, 5.953], [4.204, 9.258, 6.53], [2.622, 1.268, 6.423], [8.585, 3.684, 6.436], [8.774, 4.814, 7.617], [2.877, 6.382, 7.342], [2.27, 1.378, 9.58], [6.706, 0.15, 6.204], [2.934, 7.616, 5.071], [1.292, 8.655, 6.784], [3.789, 7.717, 13.457], [8.154, 0.487, 6.931], [1.854, 2.555, 5.844], [2.907, 8.071, 10.854], [3.316, 4.957, 9.319], [5.966, 9.302, 13.091], [5.424, 4.404, 10.615], [9.471, 7.399, 7.003], [6.277, 4.856, 11.92], [7.084, 4.106, 5.846], [8.156, 6.55, 9.202], [0.518, 2.242, 15.605], [3.768, 5.072, 15.209], [7.117, 6.24, 11.563], [10.009, 3.853, 5.59], [5.543, 4.683, 7.993], [3.862, 1.451, 15.788], [0.312, 7.652, 11.424], [1.632, 6.987, 10.821], [4.596, 8.809, 15.619], [3.612, 9.083, 14.364], [2.164, 1.002, 7.983], [7.038, 7.136, 10.194], [2.068, 5.464, 8.406], [8.987, 2.357, 10.814], [1.168, 2.488, 10.125], [5.201, 5.31, 13.051], [8.352, 6.4, 7.635], [6.032, 5.204, 6.519], [10.206, 9.215, 8.776], [8.606, 3.386, 21.086], [1.1, 10.246, 20.467], [6.493, 1.152, 18.492], [9.438, 5.221, 19.063], [2.511, 6.004, 11.833], [1.594, 6.9, 16.732], [2.543, 8.646, 20.916], [-0.378, 3.233, 14.681], [6.674, 7.042, 20.223], [8.474, 8.579, 16.784], [9.185, 8.73, 22.731], [5.079, 3.675, 19.772], [1.131, 1.651, 22.392], [2.312, 1.61, 20.729], [7.647, 9.748, 13.879], [4.262, 5.754, 19.863], [3.214, 4.589, 13.394], [3.36, 3.428, 20.882], [7.918, 1.467, 20.881], [0.031, 0.094, 18.631], [8.574, 10.178, 18.015], [6.042, 4.802, 21.626], [5.171, 0.142, 19.808], [1.59, 5.025, 18.687], [8.997, 7.08, 20.845], [6.444, 7.793, 22.657], [5.168, 6.666, 21.706], [-0.226, 8.617, 18.346], [9.111, 10.221, 20.591], [0.736, 3.602, 20.592], [1.212, 8.698, 22.546], [6.021, 2.21, 20.728], [3.696, 10.462, 13.485], [-0.143, 6.972, 22.306], [0.954, 6.862, 20.607], [9.249, 1.807, 19.181], [5.228, 7.361, 18.756], [4.196, 6.68, 17.163], [1.123, 5.077, 22.615], [2.996, 1.833, 17.416], [9.055, 8.608, 12.987], [7.725, 0.983, 12.797], [7.94, 1.37, 17.224], [2.386, 7.996, 18.979], [7.951, 5.29, 20.847], [7.514, 0.044, 15.745], [-0.087, 3.394, 18.585], [3.964, 3.738, 17.881], [0.412, 6.79, 18.474], [2.254, 5.223, 20.907], [-0.257, 3.434, 22.286], [2.213, 8.932, 15.174], [7.613, 8.589, 21.252], [9.127, 1.469, 22.574], [2.959, 8.727, 17.121], [9.842, 9.098, 15.555], [6.904, 7.275, 17.612], [6.61, 10.383, 21.25], [2.863, 5.154, 16.981], [9.147, 5.26, 22.627], [7.541, 7.756, 14.943], [4.628, 8.438, 20.469], [7.172, 5.338, 15.57], [2.011, 10.412, 17.598], [3.173, 6.813, 21.967], [3.539, 0.07, 21.154], [3.27, 2.727, 13.409], [3.929, 1.592, 19.186], [7.906, 5.287, 17.432], [1.333, 1.893, 18.92], [4.715, 9.302, 18.208], [-0.081, 10.319, 22.18], [3.144, 9.591, 10.682], [0.469, 7.621, 14.654], [5.44, 6.74, 15.115], [8.16, 6.274, 14.785], [3.228, 1.472, 14.364], [9.404, 6.621, 16.87], [1.472, 3.22, 16.616], [0.989, 0.552, 13.394], [0.91, 9.548, 13.012], [2.048, 10.499, 10.342], [8.699, 3.433, 17.258], [1.351, 5.174, 14.125], [7.14, 3.53, 12.251], [3.454, 7.256, 12.086], [4.902, 10.135, 12.471], [1.468, 1.25, 14.737], [6.756, 4.659, 19.002]]}, "notes_on_the_results": {"known_limit": "Where our DFT code holds a lanthanide's 4f shell in the core, it uses pslibrary's PAW files with an added f projector. That projector was set by agreement with VASP, so a repeat in VASP isn't wholly independent. "}, "run_times": ["melt and quench of 2 cells with the learned potential PET-MAD, 64 runs (161 atoms): 2,638 to 6,477 s each on 4 vCPUs (AMD EPYC, Intel Xeon).", "r²SCAN relaxation in our DFT code, 128 runs (161 atoms): 132 to 972 s each on 16 vCPUs (AMD EPYC, Intel Xeon).", "HSE06 single point in our DFT code, 4 runs (161 atoms): 801 to 875 s each on 16 vCPUs (AMD EPYC, Intel Xeon)."]}